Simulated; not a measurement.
{"step": "Si• + HF → Si–F + H", "site": "a dangling bond on Si, backed by three Si (a centre of the Pb family)", "place": "0.9 Å into the Si₀.₇₅Ge₀.₂₅ from interface 1, strained Si₀.₇₅Ge₀.₂₅(110) under SiO₂", "stack": "SiO₂ on strained Si₀.₇₅Ge₀.₂₅(110)", "series": ["a molecule that passivates one dangling bond and frees an H atom (at H121, a dangling bond on Si, backed by three Si (a centre of the Pb family)) in a stack of SiO₂ on strained Si₀.₇₅Ge₀.₂₅(110), by the molecule", "the step X• + HF → X–F + H (X is the site's own atom), at the dangling bonds in a stack of SiO₂ on strained Si₀.₇₅Ge₀.₂₅(110)", "X• + HF → X–F + H (X is the site's own atom), at the dangling bond that H121 leaves in a stack of SiO₂ on Si(110), and in stacks of the same bonding, by the channel's share of Ge"], "model": "The clean cell has 231 atoms and is 10.9 × 11.5 Å in the plane. It repeats 19 Å of Si₀.₇₅Ge₀.₂₅ and 12 Å of amorphous SiO₂, with no vacuum. In the plane the Si₀.₇₅Ge₀.₂₅ has r²SCAN's lattice constant of Si (a = 5.444 Å). The alloy has its share of Ge in each plane, at random, but its atoms that bond to the film's anions are all Si, and so are those that bear H. Its band edges are those of a 16-atom cell, which in r²SCAN lay within 0.06 eV (about 10% of the gap) of the mean of six random 64-atom ones. The film is one small, fully bonded network of about 2.3 g/cm³, which stands in for the glass. The channel's atoms with one, two and three bonds to O number 10, 1 and 0 at interface 1, and 10, 0 and 0 at interface 2. The cell has the bonds of a model of SiO₂ on Si(110). That is one of 48 networks that were annealed by switching bonds under a model of springs, with six H atoms on chosen sorts of site. The learned potential PET-MAD relaxed the lowest, and r²SCAN chose among eight for a low energy, a clean gap, a small field in the channel and a usual density. The cell was aged until 47 anneals and pushes with PET-MAD proposed nothing that r²SCAN put 0.01 eV lower. r²SCAN then relaxed its atoms and its period. A real interface has many local structures, and this is only one.", "method": "Plane-wave PAW DFT in our DFT code, with waves that fade out about a cutoff of 510 eV and end at 561, the one k-point (¼, ¼, ¼) and 0.01 eV of Gaussian smearing. A model of springs sketched routes for this step, with its possible partners and the sides from which they meet. A learned potential followed those, and proposed 2 routes. The meta-GGA r²SCAN took a single point at each one's top, and relaxed the ends of each, with all atoms free in a fixed lattice. It ran a climbing-image nudged elastic band of five inner images on 1 of them. The screened hybrid HSE06 then relaxed that route's ends and band again. The values in the double range-separated hybrid HISS and the long-range corrected hybrid LC-ωPBE are single points on HSE06's structures. The values in r²SCAN+rVV10 and the GGA RPBE are single points on r²SCAN's structures. The periodic images of each stage's fitted dipole are removed by this study's own model of layered dielectrics. Every functional's start, top and end were solved with a search for lower electronic states. This is one step at one site of one model, and another mechanism can be lower. The energies have no vibrations, tunnelling or temperature.", "known_errors": "Against 10 measured activation energies of H₂'s reaction with dangling bonds and of the H's loss, with zero-point terms, HSE06 was 0.35 eV off on average (16% of their size). That missed our marks, but beat predicting no change between like cases. The others' mean misses were: HISS 0.36 eV (17%), r²SCAN 0.39 eV (18%). At the Si and Ge of a channel, its barriers counted from H₂ in the gas were on average 0.33 eV too low (21%), and its energies to free an H atom 0.48 eV too high (18%). Some of the measured barriers count from H₂ dissolved in the oxide, which could move that first error by 0.1 eV (6%) either way. Those are all in Si, SiGe, SiC or SiO₂, and no other material's, passivant's or step's energy was checked. In 162 cases drawn at random, a wider search from another seed found a top over 0.1 eV lower in r²SCAN for 11, by up to 1.05 eV (65% of its barrier). In 124 cases, VASP's r²SCAN barrier on the same structures differed by 0.01 eV on average (0.9%). A site alone was relaxed once from the clean stack's structure, with no search for lower forms. ", "notes": ["In HSE06 and r²SCAN the H that is given off ends bonded to Si99, and not as a free atom."], "conventions": "The reaction energy is the end's less the start's. Each is this route's own local minimum, with the reactants or the products side by side, and their lowest form can lie well under it. Atoms keep their numbers in the clean stack, but for added ones and the site's own H, which follow those, and z runs across the layers. Each near atom is given in one periodic image, so a bond may cross the cell's edge. An IAO charge is an atom's charge in our DFT code's intrinsic atomic orbitals.", "bonds_in_HSE06": {"broken": ["F232–H233"], "formed": ["Si99–H233", "Si110–F232"]}, "barrier_eV": {"HSE06": 1.06, "HISS": 1.19, "LC-ωPBE": 1.21, "r²SCAN": 1.03, "r²SCAN+rVV10": 1.03, "RPBE": 0.91}, "reverse_barrier_eV": {"HSE06": 1.15, "HISS": 1.25, "LC-ωPBE": 1.26, "r²SCAN": 1.2, "r²SCAN+rVV10": 1.17, "RPBE": 1.1}, "reaction_energy_eV": {"HSE06": -0.09, "HISS": -0.06, "LC-ωPBE": -0.04, "r²SCAN": -0.17, "r²SCAN+rVV10": -0.14, "RPBE": -0.19}, "eV over the neutral dangling bond alone and HF in the gas": {"start": {"HSE06": 0.11, "HISS": 0.1, "LC-ωPBE": 0.14, "r²SCAN": -0.08, "r²SCAN+rVV10": -0.23, "RPBE": 0.4}, "top": {"HSE06": 1.17, "HISS": 1.29, "LC-ωPBE": 1.36, "r²SCAN": 0.95, "r²SCAN+rVV10": 0.8, "RPBE": 1.32}, "end": {"HSE06": 0.02, "HISS": 0.04, "LC-ωPBE": 0.1, "r²SCAN": -0.25, "r²SCAN+rVV10": -0.37, "RPBE": 0.21}}, "eV over the neutral passivated site alone and a free H atom": {"start": {"HSE06": -0.22, "HISS": -0.13, "LC-ωPBE": -0.04, "r²SCAN": -0.34, "r²SCAN+rVV10": -0.42, "RPBE": -0.15}, "top": {"HSE06": 0.84, "HISS": 1.06, "LC-ωPBE": 1.18, "r²SCAN": 0.7, "r²SCAN+rVV10": 0.61, "RPBE": 0.77}, "end": {"HSE06": -0.32, "HISS": -0.19, "LC-ωPBE": -0.08, "r²SCAN": -0.5, "r²SCAN+rVV10": -0.56, "RPBE": -0.34}}, "reaction_energy_between_the_separated_parts_eV": {"HSE06": 0.33, "HISS": 0.23, "LC-ωPBE": 0.18, "r²SCAN": 0.26, "r²SCAN+rVV10": 0.18, "RPBE": 0.55}, "agreement_of_the_functionals": {"spread_of_the_barrier": "0.30 eV, or 28% of HSE06's barrier", "all_give_the_reaction_energy_one_sign": true}, "paths": {"HSE06": {"distance_along_it_angstrom": [0.0, 0.72, 1.36, 2.09, 2.75, 3.42, 4.06], "uncorrected_energy_eV": [0.0, 0.11, 0.37, 1.06, 0.32, 0.06, -0.09], "lengths_angstrom": {"Si99–H233": [3.79, 3.57, 3.13, 2.66, 2.52, 1.97, 1.61], "Si110–F232": [2.8, 2.6, 2.54, 1.8, 1.63, 1.62, 1.62], "F232–H233": [0.95, 0.94, 0.93, 1.15, 2.03, 2.54, 2.3]}}, "r²SCAN": {"distance_along_it_angstrom": [0.0, 0.61, 1.14, 1.72, 2.24, 3.07, 3.78], "uncorrected_energy_eV": [0.0, 0.05, 0.25, 0.49, 1.03, 0.18, -0.16], "lengths_angstrom": {"Si99–H233": [3.82, 3.7, 3.38, 2.96, 2.72, 2.31, 1.6], "Si110–F232": [2.87, 2.67, 2.63, 2.43, 1.82, 1.62, 1.62], "F232–H233": [0.96, 0.95, 0.93, 0.93, 1.14, 2.21, 2.32]}}}, "hydrogen's_vibrations_in_r²SCAN": {"moving_atoms_with_all_others_held": ["H233"], "harmonic_modes_per_cm": {"start": [734, 872, 3179], "top": ["1062i", 404, 535], "end": [402, 516, 1487]}, "zero_point_energy_to_add_eV": {"barrier": {"H": -0.238, "D": -0.169}, "reverse_barrier": {"H": -0.091, "D": -0.064}, "reaction_energy": {"H": -0.148, "D": -0.104}}}, "rates": {"about": "Estimates as (kT/h) exp(−barrier/kT), with any zero-point term above, and with no entropy or tunnelling. They are for atoms that already lie as at that end, so the supply of a reactant isn't in them. A barrier under 0.15 eV has none, nor has a path with no top between its ends, or an end that is held or that lies over a dip. The isotope ratio is from the harmonic partition functions of the modes above. An error of 0.1 eV is a factor of 18 at 125 °C, and of 6 at 400 °C.", "forward at 125 °C": {"log10_per_second": {"HSE06": 2.5, "HISS": 0.9, "LC-ωPBE": 0.6, "r²SCAN": 2.9, "r²SCAN+rVV10": 2.9, "RPBE": 4.4}, "spread_in_decades": 3.8, "rate_over_that_with_D_for_every_moving_H": 6.6}, "forward at 400 °C": {"log10_per_second": {"HSE06": 7.0, "HISS": 6.0, "LC-ωPBE": 5.9, "r²SCAN": 7.2, "r²SCAN+rVV10": 7.2, "RPBE": 8.1}, "spread_in_decades": 2.2, "rate_over_that_with_D_for_every_moving_H": 2.9}, "reverse at 125 °C": {"log10_per_second": {"HSE06": -0.5, "HISS": -1.8, "LC-ωPBE": -1.9, "r²SCAN": -1.1, "r²SCAN+rVV10": -0.7, "RPBE": 0.1}, "spread_in_decades": 2.0, "rate_over_that_with_D_for_every_moving_H": 2.2}, "reverse at 400 °C": {"log10_per_second": {"HSE06": 5.2, "HISS": 4.5, "LC-ωPBE": 4.4, "r²SCAN": 4.8, "r²SCAN+rVV10": 5.1, "RPBE": 5.6}, "spread_in_decades": 1.2, "rate_over_that_with_D_for_every_moving_H": 1.7}}, "electrons_in_HSE06": {"gap of Si₀.₇₅Ge₀.₂₅, eV": 0.9, "start": {"iao_charges": {"F232": -0.51, "H233": 0.44, "Si110": -0.07}, "hirshfeld_spins": {"Si110": 0.52}, "localised orbitals over the valence edge of Si₀.₇₅Ge₀.₂₅": [{"eV": -0.04, "spin": "up", "filling": 1.0, "largest_shares": {"Si110": 0.35}}, {"eV": 1.26, "spin": "down", "filling": 0.0, "largest_shares": {"Si110": 0.24, "Si120": 0.04, "Si98": 0.04, "Si99": 0.04}}]}, "top": {"iao_charges": {"F232": -0.42, "H233": 0.23, "Si110": 0.33}, "hirshfeld_spins": {"H233": 0.21, "F232": 0.12, "Si110": 0.1, "Si99": 0.06}, "localised orbitals over the valence edge of Si₀.₇₅Ge₀.₂₅": [{"eV": 0.45, "spin": "up", "filling": 1.0, "largest_shares": {"H233": 0.3, "F232": 0.1, "Si110": 0.07}}]}, "end": {"iao_charges": {"F232": -0.54, "H233": -0.05, "Si110": 0.59}, "hirshfeld_spins": {"Si86": 0.19, "H233": 0.17, "Si99": 0.12, "Si110": 0.1}, "localised orbitals over the valence edge of Si₀.₇₅Ge₀.₂₅": [{"eV": 0.58, "spin": "down", "filling": 0.0, "largest_shares": {"H233": 0.17, "Si86": 0.16, "Si99": 0.09, "Si110": 0.08}}]}}, "ends_in_HSE06": {"start": [{"atom": "F232", "bonds_angstrom": {"H233": 0.951}}, {"atom": "H233", "bonds_angstrom": {"F232": 0.951}}, {"atom": "Si110", "bonds_angstrom": {"Si120": 2.31, "Si111": 2.321, "Si99": 2.327}, "bond_angles_degrees": [111.2, 112.9, 114.5]}], "end": [{"atom": "F232", "bonds_angstrom": {"Si110": 1.616}}, {"atom": "H233", "bonds_angstrom": {"Si99": 1.608}}, {"atom": "Si110", "bonds_angstrom": {"F232": 1.616, "Si120": 2.33, "Si111": 2.331, "Si99": 2.392}, "bond_angles_degrees": [106.1, 106.5, 109.3, 109.6, 110.1, 115.0]}]}, "near_atoms_in_HSE06_angstrom": {"start": {"H233": [-0.34, 0.7, 1.01], "F232": [0.08, -0.15, 1.11], "Si110": [2.2, 0.01, -0.71], "O186": [-0.95, 2.1, 0.69], "O197": [-1.33, -2.39, 0.87], "Si99": [0.76, -0.02, -2.54], "Si119": [-1.84, 2.01, -0.75], "Si109": [-2.08, -1.96, -0.52], "Si100": [-0.66, -1.89, -2.43], "Si112": [-3.23, 0.13, -0.6], "Si97": [-0.55, 1.92, -2.65], "Si157": [-0.1, 3.15, 1.65], "Si154": [-0.26, -3.13, 1.82], "O227": [1.09, -3.42, 0.95], "O182": [0.48, 2.31, 2.88], "O222": [-0.09, -2.28, 3.17], "O223": [1.08, -0.1, 3.85], "Si120": [3.44, 1.95, -0.57], "O226": [1.06, 3.8, 0.76], "Si111": [3.44, -1.95, -0.59], "Si136": [1.34, 1.49, 3.96], "Si156": [0.05, -1.22, 4.37], "O179": [4.38, 1.92, 0.79], "O170": [4.4, -1.99, 0.75]}, "top, those over 0.1 Å from the start": {"H233": [0.0, 0.0, 0.0], "F232": [0.99, -0.03, 0.58], "O186": [-1.01, 2.19, 0.73], "O197": [-1.2, -2.17, 0.86]}, "end, those over 0.1 Å from the start": {"H233": [0.0, 0.16, -0.92], "F232": [1.44, -0.03, 0.87], "Si110": [2.23, -0.02, -0.54], "O197": [-1.16, -2.15, 0.82], "Si99": [0.69, -0.01, -2.36], "O170": [4.47, -2.06, 0.72]}}, "run_times": ["r²SCAN relaxation in our DFT code (231 atoms): 51 s on 16 vCPUs (AMD EPYC).", "r²SCAN single point with a search for lower states in our DFT code, 2 runs (230 to 231 atoms): 155 to 183 s each on 16 vCPUs (AMD EPYC).", "sketches of the reaction's routes from a model of springs: 5 s on 2 vCPUs (AMD EPYC).", "searches for saddles and their ends with a learned potential, and not DFT (232 atoms): 118 s on one shared H100.", "r²SCAN single point in our DFT code, 2 runs (232 atoms): 94 to 95 s each on 16 vCPUs (AMD EPYC).", "r²SCAN relaxation of a reaction's end in our DFT code, 5 runs (230 to 232 atoms): 157 to 437 s each on 16 vCPUs (AMD EPYC 9755, Intel Xeon).", "r²SCAN elastic band in our DFT code (232 atoms): 2,112 s on 32 vCPUs (Intel Xeon).", "r²SCAN single point with a search for lower states in our DFT code, 4 runs (231 to 232 atoms): 12 to 16 s each on one H100.", "r²SCAN relaxation of a reaction's end in our DFT code (231 atoms): 10 s on one H100.", "HSE06 relaxation in our DFT code (231 atoms): 279 s on 16 vCPUs (AMD EPYC).", "HSE06 single point with a search for lower states in our DFT code, 2 runs (230 to 231 atoms): 31 to 41 s each on one H200.", "HSE06 relaxation of a reaction's end in our DFT code, 3 runs (231 to 232 atoms): 15 to 21 s each on one H100.", "HSE06 elastic band in our DFT code (232 atoms): 223 s on one H100.", "HSE06 single point with a search for lower states in our DFT code, 4 runs (231 to 232 atoms): 34 to 43 s each on one H100.", "HSE06 relaxation of a reaction's end in our DFT code (230 atoms): 20 s on one H200.", "HISS single point with a search for lower states in our DFT code, 4 runs (231 to 232 atoms): 49 to 57 s each on one H100.", "HISS single point with a search for lower states in our DFT code, 2 runs (230 to 231 atoms): 47 to 48 s each on one H200.", "RPBE single point with a search for lower states in our DFT code, 4 runs (231 to 232 atoms): 12 to 13 s each on one H100.", "RPBE single point with a search for lower states in our DFT code, 2 runs (230 to 231 atoms): 116 to 239 s each on 16 vCPUs (AMD EPYC, Intel Xeon).", "r²SCAN+rVV10 single point with a search for lower states in our DFT code, 4 runs (231 to 232 atoms): 12 to 17 s each on one H100.", "r²SCAN+rVV10 single point with a search for lower states in our DFT code, 2 runs (230 to 231 atoms): 125 to 337 s each on 16 vCPUs (AMD EPYC, Intel Xeon).", "LC-ωPBE single point with a search for lower states in our DFT code, 4 runs (231 to 232 atoms): 74 to 93 s each on one H100.", "LC-ωPBE single point with a search for lower states in our DFT code, 2 runs (230 to 231 atoms): 66 to 74 s each on one H200.", "r²SCAN displacements of hydrogen in our DFT code, 3 runs (232 atoms): 534 to 799 s each on 16 vCPUs (AMD EPYC 9755, Intel Xeon 6975P-C)."]}